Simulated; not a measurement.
{"formula": "NiPt2Cu2", "space_group": "C2/m", "property": "plasma frequency and Fermi velocity", "method": {"name": "r²SCAN", "program": "The DFT code and BoltzTraP2 26.3.1", "known_error": "In our tests on 28 metals, its plasma frequencies missed the measured ones by 13% in the median and were mostly too high, most of all in the magnets Fe and FeSn, at 1.7 and 2.6 times the measured."}, "notes": ["BoltzTraP2 interpolated the bands from 2414 irreducible k-points. The sums over the Fermi surface are at 300 K, without spin–orbit coupling. The plasma frequency is Drude's, unscreened. All electrons are taken to have one mean free path λ, which isn't calculated. Correlations that make electrons heavier are left out.", "These are the figures of the magnetic order that is given, and can change much with that order.", "The remaining notes are on the crystal's structure and ground state.", "r²SCAN can give a metal moments that are too large, or that the real one lacks, and can choose the wrong order."], "values": {"plasma_frequency_eV": 4.53, "rms_fermi_velocity_1e5_m_per_s": 4.17, "resistivity_times_mean_free_path_1e-16_ohm_m2": 12.2, "lowest_plasma_frequency_eV": 4.32, "highest_plasma_frequency_eV": 4.71, "resistivity_times_mean_free_path_along_best_axis_1e-16_ohm_m2": 11.1, "resistivity_times_mean_free_path_along_worst_axis_1e-16_ohm_m2": 13.0, "spin_polarisation_of_current_percent": 47}, "structure": {"cell": {"a": 8.161, "b": 3.786, "c": 5.773, "beta": 133.15}, "sites": [["Ni", "2a", 0, 0, 0], ["Pt", "4i", 0.4048, 0, 0.1982], ["Cu", "4i", 0.1967, 0, 0.5921]], "relaxed_in": "r²SCAN", "starting_structure": "a calculated one from the Alexandria database"}, "ground_state": {"method": "r²SCAN", "program": "dft", "energy_above_hull_meV_per_atom": 47, "magnetic_order": "ferromagnetic"}, "notes_on_the_results": {"notes": ["The plasma frequency is 4.71 eV at 20° from a, 4.54 at 20° from the normal to the ab plane and 4.32 along b, with a root mean square of 4.53.", "The resistivity times λ is 11.1 × 10⁻¹⁶ Ω m² at 3° from the normal to the ab plane, 12.7 along b and 13.0 at 3° from a, with a harmonic mean of 12.2.", "The mean plasma frequency is 3.88 eV for the majority spin and 2.33 eV for the minority spin, which add in squares. In these sums the two spins have 0.18 and 0.40 states per eV and atom, with root-mean-square velocities of 6.40 and 2.60 × 10⁵ m/s. With one relaxation time, the current's spin polarisation is 47%, in favour of the majority spin."]}, "run_times": {"this_property": ["r²SCAN single point with band energies, 9 runs (5 atoms, 1,296 k-points, spin-polarised): from 14 s to 36 s (both of those: bands at 407 k-points) on 16 vCPUs, summing to 3.8 min.", "BoltzTraP2, band interpolation and Boltzmann transport, 3 runs (5 atoms): from 17 s (11 bands, 814 irreducible k-points) to 45 s (11 bands, 2,414 irreducible k-points) on 4 vCPUs (AMD EPYC), summing to 80 s.", "Together these used 66 vCPU-minutes."]}}